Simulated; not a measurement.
{"formula": "GaS", "space_group": "P6_3/mmc", "property": "vacancy", "of": {"defect": "S vacancy", "charge": 0}, "method": {"name": "r²SCAN+rVV10 supercell, relaxed in a fixed cell", "program": "dft", "known_error": "In 25 pure metals the vacancy's energy was 0.3 eV from the measured one on average and up to 1.1 eV off, and five vacancies other than O's in compounds with a gap were 0.2 to 1.1 eV too low; no alloy or metallic compound was checked, and of magnetic compounds only two oxides, whose O vacancies were 0.3 and 0.9 eV too high."}, "notes": ["It is in a supercell of 72 atoms that repeats every 10.7 Å.", "In the compound the chemical potential of S is at most its element's, and wherever it is lower, the vacancy costs less by as much.", "Only the neutral defect was calculated, though in a crystal with a gap a charged one may cost less.", "The remaining notes are on the crystal's structure and ground state.", "The gap in r²SCAN+rVV10 is typically 20 to 30% too narrow, by our tests."], "structure": {"cell": {"a": 3.581, "c": 15.507}, "sites": [["Ga", "4e", 0, 0, 0.1714], ["S", "4f", "1/3", "2/3", 0.1024]], "relaxed_in": "r²SCAN+rVV10", "starting_structure": "a calculated one from the Materials Project"}, "values": {"formation_energy_with_its_atom_put_in_its_element_eV": 3.21, "the_same_with_no_atom_moved_eV": 3.53, "element_as": "orthorhombic S₈ (space group Fddd)", "change_of_net_moment_muB": 0.0}, "ground_state": {"method": "r²SCAN+rVV10", "program": "dft", "energy_above_hull_meV_per_atom": 0, "magnetic_order": "none"}, "notes_on_the_results": {"notes": ["Relaxing moves the nearest atoms: 3 Ga by 0.23 Å inwards on average. The distances that shorten by 0.4 Å or more, to under 3.6 Å, are 3 Ga–Ga from 3.58 to 3.13 Å.", "The crystal's gap in r²SCAN+rVV10 is 1.90 eV, and the vacancy leaves 4.0 empty states in it, about 1.5 eV above the valence band (from 1.2 to 1.8 eV in this cell). Its filled levels lie in the valence band or near it, so any electrons that it frees have gone there.", "A learned potential (PET-OMat) gave DFT its first guess, and found no other low minimum by pushing the atoms around this vacancy."]}, "run_times": {"this_property": ["The learned potential PET-OMat, relaxations of a supercell with a vacancy (71 atoms, 1 defect position): 45 s on 16 vCPUs (Intel Xeon).", "r²SCAN+rVV10 relaxation in a fixed cell, 2 runs (2×2×2 k-mesh): 2.9 min (72 atoms, 4 steps) and 4.7 min (71 atoms, 5 steps) on 16 vCPUs (AMD EPYC).", "r²SCAN+rVV10 single point, 4 runs (71 atoms): from 28 s (2×2×2 k-mesh) to 63 s (18 k-points) on 16 vCPUs (AMD EPYC), summing to 3.5 min.", "r²SCAN+rVV10 single point, 2 runs (8 atoms): 7 s (72 k-points) and 10 s (162 k-points) on 4 vCPUs.", "Together these used 3.2 vCPU-hours.", "Its runs, timed or not, include those on the perfect crystal, but not any shared ones behind its element's energy."]}}